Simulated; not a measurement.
{"formula": "CaIrZn", "space_group": "C2/m", "property": "Mössbauer parameters", "of": {"nucleus": "193Ir"}, "method": {"name": "r²SCAN", "program": "dft", "known_error": "These runs use's own PAW data, which differ from the ground state's."}, "notes": ["Spin–orbit coupling is left out, which can move the gradients at and beside Ir. In our tests it moved some heavy elements' by next to nothing, and Bi's in Bi₂Se₃ by over half.", "Where the asymmetry is near 1, the signs and Vzz's axis say little."], "structure": {"cell": {"a": 10.49, "b": 4.207, "c": 7.127, "beta": 128.32}, "sites": [["Ca", "4i", 0.0723, 0, 0.3168], ["Ir", "4i", 0.3602, 0, 0.3126], ["Zn", "4i", 0.2912, 0, 0.8995]], "relaxed_in": "r²SCAN", "starting_structure": "a calculated one, made by putting other elements into a structure from the Materials Project or the Crystallography Open Database and relaxing it with the learned potential PET-OMat"}, "values": {"sites": {"Ir": {"isomer_shift_mm_per_s": 1.75, "quadrupole_splitting_mm_per_s": -0.58, "Vzz_1e21_V_per_m2": -3.36, "asymmetry": 0.84, "Vzz_axis": "at 34° to its shortest bond (to Ir)"}}}, "ground_state": {"method": "r²SCAN", "program": "dft", "energy_above_hull_meV_per_atom": 58, "magnetic_order": "none"}, "notes_on_the_results": {"notes": ["The parameters are for atoms at rest. Velocities are for the γ ray of 73 keV. The splitting has the sign of eQVzz, for the ground level's tabulated quadrupole moment Q of +751 mb (Stone, IAEA, INDC(NDS)-0833, 2021).", "By Löwdin's projections in the DFT code, Ir's d orbitals hold 8.39 electrons, and dxy + dx²−y² − (dxz + dyz)/2 − dz² is +0.11, with z along the axis of Vzz. These counts move charge from anions to cations, so they compare only between sites with like neighbours, and to about 0.03 electron. A positive imbalance makes Vzz more positive, but uneven p orbitals, which aren't counted, often outweigh it.", "The isomer shift is against Ir metal, from the density at the nucleus by a straight line that is fitted to the measured shifts of 7 sites. So few sites make the known error itself unsure, and five of them are complex ions, which we calculated in salts of our own choice.", "The remaining notes are on the crystal's structure and ground state.", "Another structure of this formula, one from Alexandria in space group Imma, lies 34 meV per atom below the crystal."]}, "run_times": {"this_property": ["r²SCAN single point with electric field gradients (6 atoms, 3,200 k-points): 65 s on 4 vCPUs (Intel Xeon).", "r²SCAN single point with electric field gradients on a coarser k-mesh as a check (6 atoms, 1,512 k-points): 54 s on 4 vCPUs (Intel Xeon).", "r²SCAN single point (6 atoms, 720 k-points): 26 s on 4 vCPUs (AMD EPYC).", "Together these used 9.7 vCPU-minutes."]}}